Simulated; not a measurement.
{"property": "binding of a point defect to a dislocation", "host": "GaAs", "host_structure": "zinc-blende", "dislocation": "Lomer edge dislocation", "burgers_vector": "1/2⟨110⟩, 4.01 Å long", "line": "⟨110⟩", "glide_plane": "{001}", "core": "As core", "form": "5/7 ring (rings as seen along the line)", "defect": "Cd in place of Ga", "series": ["Substitutes for Ga, and its vacancy, at the Lomer edge dislocation (As core) in GaAs, by defect", "Cd in place of Ga at the dislocations of GaAs, by dislocation"], "definition": "The defect's energy in the perfect crystal less that at its best place found at the core, each over the same cell without it, so that a positive value means attraction. The defect is defined by the atoms added and removed, and may take any shape. The main value has the Fermi level 47% of the way up each method's own gap, which is about as near to the middle as the clean cores stay neutral in HSE06, and on each side the charge that HSE06 makes stable there, among those found. The cores' own bands keep their filling.", "cell": "A periodic cell of 560 atoms, 16.0 Å long along the line, has two straight dislocations of opposite sign. Each lies 20 Å from the nearest other, and the cell was strained to cancel its mean stress, except along the line. The two cores are chemically unlike, and can carry opposite charges, which shifts each one's electrostatic potential. One dislocation takes the defect.", "method": "Plane-wave PAW DFT in our DFT code, at 0 K, with no vibrations or spin–orbit coupling. Every run has a cutoff of 330 eV (the middle of its fade, and below the program's default for many elements), with our DFT code's larger frozen core for As, and Gaussian smearing of 0.01 eV. r²SCAN relaxed the structures, at its own lattice. The values in HSE06 and a dielectric-dependent r²SCAN hybrid (8.6% exact exchange, which is 1/ε∞ in r²SCAN) are single points on those. Each supercell's energy follows our DFT code's search for lower electronic states, magnetic ones included. The reference is a perfect supercell of 576 atoms with the same length along the line. Forces are under 0.02 eV/Å, at the k-point (¼, ¼, ¼). Charged cells have Kumagai and Oba's correction, with r²SCAN's static permittivity (a mean of 13.7), and the two cells are aligned by the potential at the atoms farthest from the cores. A charge counts only where our own test finds its carriers bound to the defect, and not spread through the cell or along a core. A carrier that only a hybrid's own relaxation would trap is missed.", "search": "At the core the learned potential PET-MAD made 56 relaxations, from unlike sites and from random leaps. At each charge of the main search another learned potential relaxed 36 starts. DFT relaxed 9 structures: the lowest of those and some sites picked for their strain or bonding, and at other charges its own lowest and some with a bond opened. The perfect crystal was searched likewise, with 4 in DFT.", "known_errors": "This kind of calculation missed its small check against measurements. In Si, r²SCAN binds neutral O 44% and neutral B 90% more strongly than measured, and neutral Au 53% more weakly, though measurements average over sites. A weaker check of sites, mostly against images of nitride alloys, passed with 9 of 10: in eight cases in GaN, AlN and diamond (four from one experiment) r²SCAN puts the solute on the observed side of the core, as its size alone would, and in GaN it picks the dislocation that gathers more Al, but not the one that gathers more Mg. Binding energies in other hosts, and the charge levels, are unchecked. In 15 repeats, a cell with 1.8 times the atoms changed r²SCAN's binding by 0.025 eV (3%) on average, and by up to 0.08 eV (20%) for a charged dopant in GaAs. In 5, a longer line changed it by 0.016 eV (1%) on average. In 29 random cases, two searches from different seeds, one twice as wide and neither with exchanges of atoms, gave main values within 0.05 eV in 25. For a vacancy and an interstitial in SiC they differed by 0.6 and 0.7 eV (19 and 66%). In 6 cases the energy at some charge differed by over 0.1 eV, so the other charges and the levels are less sure. On 67 bindings in 14 semiconductors, r²SCAN in VASP differed by 0.024 eV (2%) on average, and at most by 0.18 eV (43%), for Cu in InP. That leaves out five in which VASP ended in another spin state, and those in which it gave no value. In 58 tests of r²SCAN, PBEsol and RPBE on small cells, these settings gave forces within 0.5% of those at 600 eV with the default cores.", "doubts": ["A charged defect's binding here includes the electrostatic potential of a charged line, which depends on the distance to the other core, and in a real crystal on its screening.", "Some of these results are doubtful; see the notes after them."], "charge": {"at_the_core": -1, "in_the_perfect_crystal": -1}, "binding_energy_eV": {"r²SCAN": 1.3, "HSE06": 1.33, "dielectric-dependent r²SCAN hybrid": 1.35}, "agreement": "All find attraction. They span 0.05 eV, or 4% of their mean size.", "by_charge": {"+1": {"r²SCAN at the core": "leaves holes in a band", "r²SCAN in the perfect crystal": "leaves holes in a band"}, "0": {"r²SCAN at the core": "leaves holes in a band", "r²SCAN in the perfect crystal": "leaves holes in a band"}, "−1": {"r²SCAN at the core": "4 As at 2.65–2.75 Å, 0.0 μB", "r²SCAN in the perfect crystal": "4 As at 2.58 Å, 0.0 μB", "binding_eV": {"r²SCAN": 1.3, "HSE06": 1.33}}}, "charge_levels": {"about": "Transitions between the charges that count, in eV above the perfect crystal's valence edge, so with no shallow, hydrogen-like ones. HSE06 has only the charges that r²SCAN makes stable, or nearly so, in or near its gap, at the core or in the crystal. The core's are given only within the window in which the clean core stays neutral, as judged by the clean array's bands and by opening a bond to trap two carriers.", "r²SCAN": {"crystal's_gap": 0.96, "in_the_perfect_crystal": "none found", "window": [0.24, 0.37], "at_the_core": "none found", "binding_eV_with_the_Fermi_level_at_the_window's_ends": [1.3, 1.3]}, "HSE06": {"crystal's_gap": 1.36, "in_the_perfect_crystal": "none found", "window": [0.28, 0.69], "at_the_core": "none found", "binding_eV_with_the_Fermi_level_at_the_window's_ends": [1.33, 1.33]}}, "by_place": {"about": "r²SCAN's binding at each unlike place that it relaxed, with the charge −1 there and in the perfect crystal. ", "columns": ["x from the core's middle (Å)", "y", "the clean site's volume (% over the crystal's)", "nearest atoms", "binding (eV)"], "rows": [[0.0, -3.1, 18.9, "4 As at 2.65–2.75 Å", 1.3], [2.8, -0.6, 7.7, "4 As at 2.60–2.70 Å", 0.85], [-4.4, -3.4, 5.5, "4 As at 2.61–2.67 Å", 0.71], [9.9, 8.0, 0.0, "4 As at 2.57–2.59 Å", 0.04, "between the dislocations"], [0.0, 5.7, -8.6, "4 As at 2.49–2.51 Å", -0.49]]}, "structures_in_r²SCAN": {"about": "Of the main states. Atoms are given in Å from the guest, with z along the line, and at the core y normal to {001}. The crystal's nearest neighbours are 2.45 Å apart. A Löwdin charge depends on its basis, and suits only a comparison of the two places.", "clean_core": {"period_ang": 4.01, "in_8.02_ang_of_line": {"rings_of_3_4_5_or_7_atoms": {"5": 4, "7": 4}, "atoms_without_their_four_usual_neighbours": {"As bonded to 1 As and 3 Ga": 4}}, "shortest_and_longest_bonds_ang": {"Ga–As": [2.36, 2.66], "As–As": [2.49, 2.49]}, "least_and_greatest_bond_angle_deg": [93, 127]}, "at_the_core": {"ang_from_the_core's_middle": 3.1, "side": "away from the extra half-plane (stretched)", "clean_site's_Voronoi_volume_percent_over_the_crystal's": 18.9, "clean_site's_neighbours": {"As": 4}, "electron's_potential_energy_at_the_clean_site_over_the_far_atoms'_eV": -0.63, "nearest_atoms": "4 As at 2.65–2.75 Å", "ang_off_its_site": 0.14, "host_atoms_that_moved_over_0.3_bonds": 0, "Lowdin_charge_e": 1.23, "moment_added_to_the_cell_muB": 0.0, "charge_correction_eV": 0.05, "atoms": ["Cd 0.00 0.00 0.00", "As 0.00 -1.69 2.05", "As 0.00 -1.69 -2.05", "As 2.43 1.28 0.00", "As -2.43 1.28 0.00", "Ga 0.00 -0.20 4.00", "Ga 0.00 -0.20 -4.00", "Ga 2.03 -3.16 2.03", "Ga -2.03 -3.16 -2.03", "Ga 2.03 -3.16 -2.03", "Ga -2.03 -3.16 2.03", "Ga -2.78 2.63 -2.00", "Ga 2.78 2.63 2.00", "Ga -2.78 2.63 2.00", "Ga 2.78 2.63 -2.00", "Ga 4.34 -0.27 0.00", "Ga -4.34 -0.27 0.00"]}, "in_the_perfect_crystal": {"nearest_atoms": "4 As at 2.58 Å", "ang_off_its_site": 0.0, "host_atoms_that_moved_over_0.3_bonds": 0, "Lowdin_charge_e": 1.29, "moment_added_to_the_cell_muB": 0.0, "charge_correction_eV": 0.06, "atoms": ["Cd 0.00 0.00 0.00", "As 1.22 -0.86 2.10", "As 1.22 -0.86 -2.10", "As 0.00 2.58 0.00", "As -2.43 -0.86 0.00", "Ga 0.03 -0.02 4.02", "Ga 0.03 -0.02 -4.02", "Ga -3.50 -0.02 -2.00", "Ga -3.50 -0.02 2.00", "Ga -1.15 3.31 2.00", "Ga -1.15 3.31 -2.00", "Ga 2.31 3.31 0.00", "Ga -2.35 -3.28 0.00", "Ga 3.48 -0.02 2.03", "Ga 3.48 -0.02 -2.03", "Ga 1.18 -3.28 2.03", "Ga 1.18 -3.28 -2.03"]}}, "notes_on_the_results": {"doubts": ["In r²SCAN the clean cell would itself take up charge at that Fermi level, so the neutral line isn't the true reference there.", "So whatever happens over about 5 Å from a core may owe more to the cell than to a lone dislocation."]}, "run_times": ["r²SCAN relaxation of the host alone in the dipole's cell, with a search for lower electronic states, in our DFT code (560 atoms): 49 s on one H200.", "a search of a defect's sites and shapes, with the learned potential PET-MAD, 2 runs (560 to 576 atoms): 203 to 208 s each on 16 vCPUs (AMD EPYC).", "r²SCAN relaxation of the defect in the dipole's cell, with a search for lower electronic states, in our DFT code, 9 runs (560 atoms): 46 to 191 s each on one H100.", "relaxations with a learned potential, and not DFT, 6 runs (560 to 576 atoms): 3 to 9 s each on one shared H100.", "HSE06 single point of the defect in the dipole's cell, with a search for lower electronic states, in our DFT code (560 atoms): 95 s on one H100.", "HSE06 single point of the host alone in the dipole's cell, with a search for lower electronic states, in our DFT code (560 atoms): 83 s on one H200.", "r²SCAN relaxation of carriers that the clean core traps, in the dipole's cell, with a search for lower electronic states, in our DFT code (560 atoms): 52 s on one H100.", "r²SCAN relaxation of carriers that the clean core traps, in the dipole's cell, with a search for lower electronic states, in our DFT code (560 atoms): 59 s on one H200.", "dielectric-dependent r²SCAN hybrid single point of the defect in the dipole's cell, with a search for lower electronic states, in our DFT code (560 atoms): 120 s on one H100.", "dielectric-dependent r²SCAN hybrid single point of the host alone in the dipole's cell, with a search for lower electronic states, in our DFT code (560 atoms): 116 s on one H200.", "r²SCAN relaxation of the host alone in the perfect supercell, with a search for lower electronic states, in our DFT code (576 atoms): 41 s on one H100.", "r²SCAN relaxation of the defect in the perfect supercell, with a search for lower electronic states, in our DFT code, 4 runs (576 atoms): 44 to 88 s each on one H100.", "HSE06 single point of the defect in the perfect supercell, with a search for lower electronic states, in our DFT code (576 atoms): 101 s on one H100.", "HSE06 single point of the host alone in the perfect supercell, with a search for lower electronic states, in our DFT code (576 atoms): 87 s on one H200.", "dielectric-dependent r²SCAN hybrid single point of the defect in the perfect supercell, with a search for lower electronic states, in our DFT code (576 atoms): 128 s on one H100.", "dielectric-dependent r²SCAN hybrid single point of the host alone in the perfect supercell, with a search for lower electronic states, in our DFT code (576 atoms): 114 s on one H200."]}